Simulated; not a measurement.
{"formula": "YSc5Pt6", "space_group": "Cmmm", "property": "plasma frequency and Fermi velocity", "method": {"name": "r²SCAN", "program": "The DFT code and BoltzTraP2 26.3.1", "known_error": "In our tests on 28 metals, its plasma frequencies missed the measured ones by 13% in the median and were mostly too high, most of all in the magnets Fe and FeSn, at 1.7 and 2.6 times the measured."}, "notes": ["BoltzTraP2 interpolated the bands from 1122 irreducible k-points. The sums over the Fermi surface are at 300 K, without spin–orbit coupling. The plasma frequency is Drude's, unscreened. All electrons are taken to have one mean free path λ, which isn't calculated. Correlations that make electrons heavier are left out."], "structure": {"cell": {"a": 4.684, "b": 14.135, "c": 6.636}, "sites": [["Y", "2a", 0, 0, 0], ["Sc", "2d", 0, 0, 0.5], ["Sc", "4i", 0, 0.3317, 0], ["Sc", "4j", 0, 0.3339, 0.5], ["Pt", "4l", 0, 0.5, 0.267], ["Pt", "8n", 0, 0.1732, 0.2539]], "relaxed_in": "r²SCAN", "starting_structure": "a calculated one from the Alexandria database"}, "values": {"plasma_frequency_eV": 6.24, "rms_fermi_velocity_1e5_m_per_s": 7.11, "resistivity_times_mean_free_path_1e-16_ohm_m2": 9.25, "lowest_plasma_frequency_eV": 6.11, "highest_plasma_frequency_eV": 6.43, "resistivity_times_mean_free_path_along_best_axis_1e-16_ohm_m2": 8.88, "resistivity_times_mean_free_path_along_worst_axis_1e-16_ohm_m2": 9.52}, "ground_state": {"method": "r²SCAN", "program": "dft", "energy_above_hull_meV_per_atom": 42, "magnetic_order": "none"}, "notes_on_the_results": {"notes": ["The plasma frequency is 6.43 eV along a, 6.18 along b and 6.11 along c, with a root mean square of 6.24. On their own k-mesh, these sums have 0.54 states per eV and atom at the Fermi level.", "The resistivity times λ is 8.88 × 10⁻¹⁶ Ω m² along a, 9.38 along c and 9.52 along b, with a harmonic mean of 9.25."]}, "run_times": {"this_property": ["r²SCAN single point with band energies, 8 runs (12 atoms, 192 k-points): from 10 s (bands at 70 k-points) to 28 s (bands at 561 k-points) on 16 vCPUs (AMD EPYC), summing to 2.9 min.", "BoltzTraP2, band interpolation and Boltzmann transport, 4 runs (12 atoms, 8 bands): from 9 s (171 irreducible k-points) to 15 s (1,122 irreducible k-points) on 4 vCPUs (AMD EPYC), summing to 43 s.", "Together these used 49 vCPU-minutes."]}}